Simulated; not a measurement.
{"formula": "FePt3", "space_group": "Pm-3m", "property": "electric field gradients and quadrupole couplings", "method": {"name": "r²SCAN", "program": "dft", "known_error": "In our tests on 74 crystals, none a known magnet or with a U, 83 quadrupole couplings lay typically 10% from the measured ones, but small ones can be far off, and in four salts with nearly degenerate d orbitals Fe's Mössbauer splittings were mostly 1.6 to 3 times too large."}, "notes": ["The gradients are for atoms at rest. Vzz is the tensor's principal value of largest size.", "Spin–orbit coupling is left out, which can move the gradients at and beside Pt. In our tests it moved some heavy elements' by next to nothing, and Bi's in Bi₂Se₃ by over half.", "The remaining notes are on the crystal's structure and ground state.", "A non-collinear magnetic order, of which none was calculated, may be lower.", "r²SCAN can give a metal moments that are too large, or that the real one lacks, and can choose the wrong order."], "caution": "The crystal's structure or ground state is in some doubt; see the notes after the results.", "structure": {"cell": {"a": 3.884}, "sites": [["Fe", "1a", 0, 0, 0], ["Pt", "3c", 0, 0.5, 0.5]], "relaxed_in": "r²SCAN", "starting_structure": "a measured one from the Crystallography Open Database"}, "values": {"sites": {"Fe": {"Vzz_1e21_V_per_m2": 1.19, "asymmetry": 0.0, "Vzz_axis": "along ⟨100⟩"}, "Pt": {"Vzz_1e21_V_per_m2": null}}}, "ground_state": {"method": "r²SCAN", "program": "dft", "energy_above_hull_meV_per_atom": 0, "magnetic_order": "antiferromagnetic"}, "notes_on_the_results": {"notes": ["In 10²¹ V/m², Vzz comes out as −5.69 (asymmetry 0.15) at Pt. That isn't given as a value, since it's what is left of large parts that cancel, on which our codes have disagreed.", "By Löwdin's projections, Fe's d orbitals hold 6.35 electrons, and dxy + dx²−y² − (dxz + dyz)/2 − dz² is +0.05, with z along the axis of Vzz. These counts move charge from anions to cations, so they compare only between sites with like neighbours, and to about 0.03 electron. A positive imbalance makes Vzz more positive, but uneven p orbitals, which aren't counted, often outweigh it.", "The structure's symmetry would allow no gradient at Fe, but the magnetic order, or a distortion too slight to be shown, breaks that symmetry.", "The gradients are those of the magnetic state, whose order, uneven filling of the orbitals or slight distortion can give a site a gradient or an asymmetry that the structure's symmetry forbids. Where it makes a site's atoms differ, the largest is given. Vzz runs from −5.69 to −3.96 at Pt.", "The remaining notes are on the crystal's structure and ground state.", "Learned potentials relaxed some other structures of this formula and put them higher, and DFT didn't calculate them, so one may still be lower.", "In its magnetic order, a distortion strains the crystal by up to 0.8%, which is averaged out in the structure that is given."]}, "run_times": {"this_property": ["r²SCAN single point with electric field gradients, 2 runs (8 atoms, spin-polarised): 15 s (1,536 k-points) and 28 s (3,388 k-points) on 16 vCPUs (AMD EPYC).", "r²SCAN single point (8 atoms, 1,728 k-points, spin-polarised): 22 s on 16 vCPUs (AMD EPYC).", "Together these used 17 vCPU-minutes."]}}